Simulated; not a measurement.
{"fragment": "NH2", "formula": "H2N", "covered_by": "Br*, 7 in the cell, or 6.3 a nm²", "face": "Mo(321)", "about": "Part of a network of reactions for the thermal atomic layer deposition of Mo on itself. The slab was cut from the crystal at rev-vdW-DF2's lattice (a = 3.149 Å), and is 8.2 Å thick, with its lowest 45% of atoms held. It has narrow (110) terraces, between close-packed steps. In rev-vdW-DF2's tests of this slab with Cl, CO and an adatom, a finer k-mesh than the energies' moved an energy of adsorption by up to 0.02 eV (0.9%), a wider cell (where the site was the same) by 0.010 eV (0.5%), and more held layers by 0.007 eV (0.4%), where the percentages are of those energies' mean size.", "method": "Plane-wave PAW DFT in our DFT code. rev-vdW-DF2 made the structures and vibrations, from starts that learned potentials proposed, and r²SCAN+rVV10, optB88-vdW and RPBE are single points on those structures. optB88-vdW is close kin to rev-vdW-DF2, so their agreement shows little. RPBE has no dispersion, so it binds large fragments too weakly, to the slab and to each other. A star marks what is adsorbed. Energies are electronic, with no zero-point energy unless they say so. PET-MAD ran with D3 dispersion. The slab is Mo66, with its lowest 30 atoms held, in a cell of 1.11 nm² by 25 Å, with a dipole correction. Its k-mesh is 2×2 shifted for structures and 3×3 for energies, which are extrapolated from a Gaussian smearing of 0.2 eV. Each energy had a search for lower electronic states. rev-vdW-DF2's also tested for a magnet, and the other methods have spin only where it found one. In a bond or a structure the slab's atoms are marked (s) and the layer's (l), and z is from the slab's highest atom under the layer alone. Atoms count as bonded within 1.22 times the sum of their covalent radii plus 0.1 Å, and hollows of different stacking aren't told apart. Wavenumbers are with the slab held still, so by the reduced mass the stretch of a bond to one of its atoms is too low, by up to about half where that atom is much the lighter. The layer is held still too, so the stretch of a heavy atom's bond to one of its light atoms can be several times too low. The layer's copies are spectators, and whatever the equation names is added to them. Every structure has that same count, which stay whole on the slab but are arranged anew, and its energy is taken against the layer alone, as its own search arranged it, which needn't be the lowest way. What is added can squeeze the spectators into the rest of a small cell, which can cost more than on a wide face at this coverage. Only a metal atom that is added, bare or in a complex, may bond to spectators, and not if one of its ligands is their like. Any other bond to one counts as another species, and so as another step. Whether such a layer would form, or last at a process's temperature, isn't tested here.", "the_layer_alone_in_rev-vdW-DF2": {"copies_by_their_bonds": {"Br to 3 Mo": 4, "Br to 2 Mo": 3}}, "known_errors": ["Against 9 binding energies of H, O and small molecules on Ru, Rh and Ir, derived from measurements, the mean absolute error was 0.33 eV (29% of the mean size) in rev-vdW-DF2, 0.49 (43%) in r²SCAN+rVV10, 0.33 (29%) in optB88-vdW and 0.29 (25%) in RPBE. In rev-vdW-DF2, all of them were too strong. RPBE's error is mostly that of NH₃ and two alkanes, which it binds too weakly or not at all. In rev-vdW-DF2, 7 differences between them of over 0.2 eV (0.61 on average) were 25% off, and 100% had the right sign. So rev-vdW-DF2 missed our pass mark (0.2 eV and 25%, with differences under 50% off and 85% right in sign). Trends between faces are barely tested. No measured case had a halogen, a precursor or a large ligand, or was on Mo or a compound.", "That check is of clean faces. Among spectators only two values were checked, water's binding among O on Ru and CO's barrier to burning among O on Rh (with 0.44 of a layer, against the measured 0.5), and the mean absolute error was 0.18 eV (20% of the mean size) in rev-vdW-DF2, 0.33 (37%) in r²SCAN+rVV10, 0.18 (21%) in optB88-vdW and 0.27 (30%) in RPBE. These are too few for a pass.", "A lower arrangement may exist. A fragment that is no step's reactant has seldom had such a start.", "Of 161 random states and tops on covered faces, a search twice as long from another seed found one lower by over 0.1 eV for 29 (18%), by 1.12 eV at most, and only a higher one for 25. It found one for 1 of the 2 that had none.", "In 14 random cases with no spin in the narrower cells, VASP's r²SCAN+rVV10 gave the saddles' heights over their two ends within 0.008 eV of this program's on average (1.0% of their mean size), and 0.04 eV at worst."], "search": "The learned potential PET-MAD relaxed 68 starts, and then 32 changes to the lowest. Some were set aside, as it bonded to a spectator (10 starts). Another learned potential relaxed the lowest again. DFT relaxed 4 of the proposed structures.", "reaction": "NH3(g) → NH2* + 0.5 H2(g)", "its_energy_eV": {"covered": {"rev-vdW-DF2": -1.18, "r²SCAN+rVV10": -1.3, "optB88-vdW": -1.2, "RPBE": -0.61, "range": "0.69 eV, 64% of their mean size (0.12 eV without RPBE)", "signs": "agree"}, "clean": {"rev-vdW-DF2": -1.72, "r²SCAN+rVV10": -1.87, "optB88-vdW": -1.75, "RPBE": -1.31}}, "rise_from_the_clean_face_eV": {"rev-vdW-DF2": 0.54, "r²SCAN+rVV10": 0.57, "optB88-vdW": 0.55, "RPBE": 0.7, "range": "0.16 eV, 27% of their mean size (0.03 eV without RPBE)", "signs": "agree"}, "in_rev-vdW-DF2": {"bonded": "N to 2 Mo", "bonded_on_the_clean_face": "N to 2 Mo", "bonds_to_the_slab_Å": {"N1–Mo(s)": [2.09, 2.12]}, "own_bonds_Å": {"N1–H2": 1.03, "N1–H3": 1.03}, "bader_charge_e": -0.43, "bader_charges_e": {"N1": -1.17, "H2": 0.37, "H3": 0.37}, "work_function_eV": {"the_layer_alone": 4.72, "with_it": 4.5}, "wavenumbers_cm-1": "94 444 516 560 676 777 1486 3335 3409", "to_the_nearest_spectators_Å": ["N1–Br(l) 3.06", "N1–Br(l) 3.10", "H3–Br(l) 3.68"], "structure_Å": "N1 0.00 0.00 1.65; H2 0.58 0.63 2.22; H3 -0.57 -0.55 2.30; Mo(s) -1.05 0.91 0.05; Mo(s) 0.93 -1.02 0.08; Br(l) -1.73 2.49 2.08; Br(l) 2.37 -1.93 2.16; Br(l) -3.93 -1.34 1.04"}, "run_times": ["a search for a fragment's layers with the learned potential PET-MAD (80 atoms): 1,200 s on 16 vCPUs (AMD EPYC).", "anneals by molecular dynamics, and relaxations with a learned potential, and not DFT (73 atoms): 96 s on one shared H100.", "relaxations with a learned potential, and not DFT, 2 runs (73 to 76 atoms): 1 to 2 s each on one shared H100.", "rev-vdW-DF2 relaxation of a slab in our DFT code, 8 runs (73 to 76 atoms): 66 to 289 s each on 16 vCPUs (AMD EPYC, Intel Xeon).", "rev-vdW-DF2 single point on a slab in our DFT code, with a search for lower electronic states, 3 runs (73 to 76 atoms): 28 to 449 s each on 16 vCPUs (AMD EPYC).", "a search for a fragment's poses with the learned potential PET-MAD (69 atoms): 84 s on 16 vCPUs (AMD EPYC).", "a search for a fragment's poses among spectators with the learned potential PET-MAD (76 atoms): 225 s on 16 vCPUs (Intel Xeon).", "r²SCAN+rVV10 single point on a slab in our DFT code, with a search for lower electronic states, 2 runs (73 to 76 atoms): 178 to 223 s each on 16 vCPUs (AMD EPYC, Intel Xeon).", "optB88-vdW single point on a slab in our DFT code, with a search for lower electronic states, 2 runs (73 to 76 atoms): 58 to 111 s each on 16 vCPUs (AMD EPYC).", "RPBE single point on a slab in our DFT code, with a search for lower electronic states, 2 runs (73 to 76 atoms): 48 to 50 s each on 16 vCPUs (AMD EPYC).", "rev-vdW-DF2 force constants of an adsorbate by finite differences in our DFT code (76 atoms): 610 s on 16 vCPUs (Intel Xeon)."]}